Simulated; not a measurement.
{"conductor": "NiSi2 (fluorite)", "space_group": "Fm-3m (225)", "shape": "a free-standing (111) film with both faces ending in Si that, as cut, lies 0.78 Å above the next layer, of Ni", "atoms_in_the_bare_cut's_repeat": "Ni4Si8", "cover_on_the_upper_face": "O", "nominal_thickness_nm_at_r²SCAN's_lattice": 1.24, "series": ["The (111) films of NiSi2 (fluorite) with both faces ending in Si that, as cut, lies 0.78 Å above the next layer, of Ni, with O on the upper face", "Covers on the 1.24 nm (111) film of NiSi2 (fluorite) with both faces ending in Si that, as cut, lies 0.78 Å above the next layer, of Ni"], "about": "The ballistic conductance counts the channels that are open along the current, with the atoms at rest. It's the most that this perfect periodic structure could pass, with ideal contacts, and isn't a resistivity: a real line conducts far less once it's longer than a mean free path, and roughness can scatter its surface's states most.", "method": "Plane-wave PAW DFT in VASP, in r²SCAN, PBEsol and RPBE, at 450 eV, with the datasets O, Si and Ni, about 13 Å of vacuum and no dipole correction. The structure is r²SCAN's, and in PBEsol and RPBE it's scaled evenly to that method's own bulk volume, without being relaxed again. The self-consistent run, which gives the work function, has a Gaussian smearing of 0.06 eV, and k-points that span 60 Å or more. In its fixed potential we took the bands and their slopes at 1585 k-points in r²SCAN, on a mesh that is 3 times as fine near the Fermi level. Our own script then continued each level linearly across its cell of that mesh, found the chemical potential at 300 K, and averaged the number of open channels over the electrons' energies. The bulk's values are calculated likewise, along the same direction. The nominal thickness is that of a layer that holds the conductor's atoms at the bulk's mean volume for an atom. The adsorption energy is over the bare film and half of a molecule of O2, at 0 K and with no zero-point energy, so a negative one binds. 1 fΩ m² is 10⁻¹⁵ Ω m², and one quantum is 77.5 µS.", "structure_found_by": "It's a flat cut through the crystal. It keeps r²SCAN's bulk lattice along its plane, in the shortest repeat. PBEsol relaxed all its atoms, both as cut and from a shaken start with no symmetry. The shaken one ended no lower, to within 5 meV, so r²SCAN then relaxed the other. Longer repeats and other packings weren't searched, so it needn't be the lowest form, and a real film might reconstruct or break up. One O atom in each repeat was then set on the upper face at 6 places in turn, and the whole film was shaken and relaxed in PBEsol. Those ended up to 0.63 eV apart, and r²SCAN relaxed the lowest, in any symmetry that it nearly had and that cost it no energy. Other coverages, other orders and starts beneath the face weren't tried. The cover has one atom in each repeat of the bare film, or 8.0 per nm². It's perfectly ordered, so it changes the bands but scatters nothing. Its atoms lie 3.8 Å apart, in rows that are 3.3 Å apart and run at 60° to [10-1] and 30° to [1-21]. r²SCAN's relaxation has 0.1 eV of smearing, and k-points that span 40 Å or more. With those it also tried a start with parallel moments and one with mixed signs. No moment of 0.1 μB stayed that lowers the cell by 3 meV, so the final runs start with no spin.", "tests": "Our sums gave free electrons' exact conductance within 1% in one, two and three dimensions, but they can miscount at a node or a small gap, usually upwards, unless the mesh there is very fine. Several metals' bulk conductances are within about 1% of those that a second code, our DFT code, gave by another method, and CoSi's and CuAl2's within 3%. A finer mesh moved most tested bulks' by at most about 1%. In seven films, of Cu, Ru, Mo, NiAl, MoP, CoSi and NbAs, a cutoff of 600 eV, 5 Å more vacuum, denser k-points or a finer mesh for the bands moved r²SCAN's conductance by at most 1.1%, its excess energy by 0.4% and its work function by 0.03 eV (0.7%). ", "lab_check": "The conductance hasn't been checked against measurements. The work functions missed our check, on 24 clean faces of ten elements, in films of 1.5 nm or more, against Derry, Kern and Worth's recommended values (as arXiv:1902.07811 quotes them). On average r²SCAN's were 0.28 eV (5.9%) off, PBEsol's 0.20 eV (4.2%) and RPBE's 0.41 eV (8.7%), mostly too low, where our mark was 5%. Their changes between faces were 38 to 43% off, against a mark of 35%, though about 89% had the right sign.", "results": {"r²SCAN": {"ballistic_conductance_along": {"[10-1]": {"in_quanta_of_2e2_over_h_per_nm_of_width": 6.71, "per_area_of_the_cross_section_per_fOhm_m2": 0.418, "the_bulk's_per_fOhm_m2": 0.551, "over_the_bulk's": 0.758, "over_the_bare_film's": 0.853, "quanta_with_the_chemical_potential_shifted_by_eV": {"-0.2": 4.35, "-0.1": 5.43, "+0.1": 7.18, "+0.2": 6.86}, "conductivity_over_the_bulk's_if_all_states_had_one_lifetime": 0.546}, "[1-21]": {"in_quanta_of_2e2_over_h_per_nm_of_width": 7.19, "per_area_of_the_cross_section_per_fOhm_m2": 0.448, "the_bulk's_per_fOhm_m2": 0.572, "over_the_bulk's": 0.784, "over_the_bare_film's": 0.895, "quanta_with_the_chemical_potential_shifted_by_eV": {"-0.2": 4.8, "-0.1": 5.98, "+0.1": 7.61, "+0.2": 7.28}, "conductivity_over_the_bulk's_if_all_states_had_one_lifetime": 0.632}}, "density_of_states_at_the_chemical_potential_per_eV_and_atom_of_the_conductor": 0.288, "the_bulk's_density_of_states": 0.272, "mean_of_the_two_faces'_work_functions_eV": 5.53, "adsorption_energy_eV_per_atom": -2.35}, "PBEsol": {"lengths_scaled_by": 1.0016, "ballistic_conductance_along": {"[10-1]": {"in_quanta_of_2e2_over_h_per_nm_of_width": 7.14, "per_area_of_the_cross_section_per_fOhm_m2": 0.444, "the_bulk's_per_fOhm_m2": 0.584, "over_the_bulk's": 0.761, "over_the_bare_film's": 0.82, "quanta_with_the_chemical_potential_shifted_by_eV": {"-0.2": 4.72, "-0.1": 6.02, "+0.1": 7.54, "+0.2": 7.07}, "conductivity_over_the_bulk's_if_all_states_had_one_lifetime": 0.534}, "[1-21]": {"in_quanta_of_2e2_over_h_per_nm_of_width": 7.64, "per_area_of_the_cross_section_per_fOhm_m2": 0.475, "the_bulk's_per_fOhm_m2": 0.608, "over_the_bulk's": 0.781, "over_the_bare_film's": 0.86, "quanta_with_the_chemical_potential_shifted_by_eV": {"-0.2": 5.28, "-0.1": 6.62, "+0.1": 7.99, "+0.2": 7.55}, "conductivity_over_the_bulk's_if_all_states_had_one_lifetime": 0.613}}, "density_of_states_at_the_chemical_potential_per_eV_and_atom_of_the_conductor": 0.307, "the_bulk's_density_of_states": 0.29, "mean_of_the_two_faces'_work_functions_eV": 5.47, "adsorption_energy_eV_per_atom": -2.35}, "RPBE": {"lengths_scaled_by": 1.0172, "ballistic_conductance_along": {"[10-1]": {"in_quanta_of_2e2_over_h_per_nm_of_width": 7.33, "per_area_of_the_cross_section_per_fOhm_m2": 0.449, "the_bulk's_per_fOhm_m2": 0.595, "over_the_bulk's": 0.754, "over_the_bare_film's": 0.796, "quanta_with_the_chemical_potential_shifted_by_eV": {"-0.2": 4.96, "-0.1": 6.39, "+0.1": 7.76, "+0.2": 7.17}, "conductivity_over_the_bulk's_if_all_states_had_one_lifetime": 0.525}, "[1-21]": {"in_quanta_of_2e2_over_h_per_nm_of_width": 7.83, "per_area_of_the_cross_section_per_fOhm_m2": 0.48, "the_bulk's_per_fOhm_m2": 0.62, "over_the_bulk's": 0.773, "over_the_bare_film's": 0.839, "quanta_with_the_chemical_potential_shifted_by_eV": {"-0.2": 5.61, "-0.1": 7.05, "+0.1": 8.17, "+0.2": 7.65}, "conductivity_over_the_bulk's_if_all_states_had_one_lifetime": 0.601}}, "density_of_states_at_the_chemical_potential_per_eV_and_atom_of_the_conductor": 0.318, "the_bulk's_density_of_states": 0.3, "mean_of_the_two_faces'_work_functions_eV": 5.4, "adsorption_energy_eV_per_atom": -2.06}}, "agreement_on_the_conductance_per_area": {"[10-1]": {"range_across_methods_as_percent_of_their_mean": 7, "it_is": "below the bulk's in every method"}, "[1-21]": {"range_across_methods_as_percent_of_their_mean": 7, "it_is": "below the bulk's in every method"}}, "inside_the_film": {"about": "In r²SCAN. The shares of the conductance along [10-1] weigh each state by its projections on the atoms' spheres, which favour d orbitals.", "layers": 12, "spacings_of_the_top_layers_in_the_bulk_and_here_A": [[0.777, 0.762], [0.777, 0.814], [1.554, 1.506]], "the_cover": {"atoms_per_nm2": 8.0, "height_over_the_conductor's_highest_atom_A": 1.01, "bonds_within_1.25_times_its_shortest_A": {"Si": [1.59]}, "percent_of_the_conductance": 3.0}, "percent_of_the_conductance_by_layer_from_the_top": [["Si", 3.0], ["Ni", 14.2], ["Si", 3.6], ["Si", 4.3], ["Ni", 16.9], ["Si", 4.1], ["Si", 4.4], ["Ni", 14.9], ["Si", 3.6], ["Si", 2.8], ["Ni", 17.6], ["Si", 7.7]]}, "structure_in_r²SCAN": {"repeat_A": [[3.8064, 0.0, 0.0], [1.9032, 3.2965, 0.0]], "currents'_directions": {"[10-1]": [1.0, 0.0, 0.0], "[1-21]": [0.0, -1.0, 0.0]}, "atoms_A": [["Si", 3.819, 2.087, 7.55], ["Ni", 1.917, 0.989, 8.258], ["Si", 0.014, -0.11, 8.959], ["Si", 1.904, 0.981, 10.543], ["Ni", -0.001, -0.119, 11.325], ["Si", 3.805, 2.079, 12.118], ["Si", 0.013, -0.111, 13.655], ["Ni", 3.819, 2.087, 14.448], ["Si", 1.916, 0.988, 15.258], ["Si", 3.839, 2.098, 16.764], ["Ni", 1.999, 1.036, 17.578], ["Si", 0.038, -0.096, 18.34], ["O", 3.008, 3.817, 19.351]]}, "run_times": ["r²SCAN relaxation of a bulk crystal, in VASP, 2 runs (3 atoms): 15 to 37 s each on 16 vCPUs (Intel Xeon).", "r²SCAN bands of a bulk crystal, in VASP (3 atoms): 272 s on 32 vCPUs (AMD EPYC).", "PBEsol relaxation of a bulk crystal, in VASP, 2 runs (3 atoms): 10 to 131 s each on 16 vCPUs (AMD EPYC, Intel Xeon).", "PBEsol bands of a bulk crystal, in VASP (3 atoms): 109 s on 32 vCPUs (AMD EPYC).", "RPBE relaxation of a bulk crystal, in VASP, 2 runs (3 atoms): 12 to 18 s each on 16 vCPUs (AMD EPYC).", "RPBE bands of a bulk crystal, in VASP (3 atoms): 127 s on 32 vCPUs (AMD EPYC).", "PBEsol relaxation of a film, in VASP, 9 runs (12 to 13 atoms): 81 to 1,235 s each on 16 vCPUs (AMD EPYC, Intel Xeon).", "r²SCAN relaxation of a film, in VASP, 2 runs (12 to 13 atoms): 472 to 753 s each on 16 vCPUs (AMD EPYC).", "r²SCAN single point of a film, in VASP, 5 runs (12 to 13 atoms): 175 to 1,132 s each on 16 vCPUs (AMD EPYC, Intel Xeon).", "r²SCAN bands of a film, in VASP, 2 runs (12 to 13 atoms): 2,722 to 7,427 s each on 16 vCPUs (AMD EPYC).", "r²SCAN single point of a bulk crystal, in VASP (3 atoms): 130 s on 16 vCPUs (AMD EPYC).", "PBEsol bands of a film, in VASP, 2 runs (12 to 13 atoms): 1,003 to 3,474 s each on 16 vCPUs (AMD EPYC).", "PBEsol single point of a bulk crystal, in VASP (3 atoms): 58 s on 16 vCPUs (AMD EPYC).", "RPBE bands of a film, in VASP, 2 runs (12 to 13 atoms): 1,250 to 5,463 s each on 16 vCPUs (AMD EPYC).", "RPBE single point of a bulk crystal, in VASP (3 atoms): 33 s on 16 vCPUs (Intel Xeon).", "PBEsol relaxation of a film, in VASP, which ended unfinished (13 atoms): 1,630 s on 16 vCPUs (Intel Xeon).", "r²SCAN relaxation of a molecule, in VASP, 2 runs (2 atoms): 24 to 63 s each on 16 vCPUs (AMD EPYC).", "r²SCAN single point of a molecule, in VASP (2 atoms): 34 s on 16 vCPUs (AMD EPYC).", "PBEsol single point of a film, in VASP (12 atoms): 100 s on 16 vCPUs (AMD EPYC).", "PBEsol relaxation of a molecule, in VASP, 2 runs (2 atoms): 14 to 30 s each on 16 vCPUs (AMD EPYC).", "PBEsol single point of a molecule, in VASP (2 atoms): 14 s on 16 vCPUs (AMD EPYC).", "RPBE single point of a film, in VASP (12 atoms): 106 s on 16 vCPUs (Intel Xeon).", "RPBE relaxation of a molecule, in VASP, 2 runs (2 atoms): 17 to 28 s each on 16 vCPUs (AMD EPYC).", "RPBE single point of a molecule, in VASP (2 atoms): 13 s on 16 vCPUs (AMD EPYC)."]}